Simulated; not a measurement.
{"formula": "CsNaPaS3", "space_group": "P2_1/m", "property": "Bader charges", "method": {"name": "r²SCAN+rVV10, with Bader's analysis of the density", "program": "our DFT code", "known_error": "In our tests on over 100 crystals, our DFT code's and VASP's mean charges of an element differed by 0.01 e in the median, and by about 0.3 e at most, in perchlorates, where our DFT code's match a calculation with all the electrons."}, "notes": ["Sites are numbered by element in the order of the structure's list, and are given only where an element's atoms differ by 0.05 e or more.", "A Bader charge is not an oxidation state: in a salt it's usually smaller, and in an alloy it also counts how the atoms share the space.", "Our own script averages the atoms' charges, and gives any maximum of the density on a bond between two like atoms of a non-metal or metalloid to those atoms.", "The values leave out spin–orbit coupling.", "The remaining notes are on the crystal's structure and ground state.", "Few compounds of Pa have been made, so a missing competing phase is likelier than usual.", "A partly filled 5f shell has several states in r²SCAN, and a calculation can end in one that is up to 0.1 eV per atom above the lowest, with another gap and another ranking of the magnetic orders.", "r²SCAN puts the filled 5f levels of protactinium too high and the empty ones too low, so the real gap may be much wider than r²SCAN's.", "With spin–orbit coupling a gap in r²SCAN+rVV10 is usually too narrow, so it needn't be nearer the real one than the gap without.", "r²SCAN+rVV10 can choose the wrong magnetic order, or give one to a crystal that really has none."], "caution": "The crystal's structure or ground state is in some doubt; see the notes after the results.", "structure": {"cell": {"a": 8.482, "b": 4.201, "c": 10.803, "beta": 104.59}, "sites": [["Cs", "2e", 0.1139, 0.25, 0.168], ["Na", "2e", 0.8283, 0.25, 0.4593], ["Pa", "2e", 0.3852, 0.25, 0.8274], ["S", "2e", 0.0864, 0.25, 0.6774], ["S", "2e", 0.5192, 0.25, 0.2961], ["S", "2e", 0.6857, 0.25, 0.0174]], "relaxed_in": "r²SCAN+rVV10", "starting_structure": "a calculated one from the Alexandria database"}, "values": {"mean_charges_e": {"Cs": 0.79, "Na": 0.85, "Pa": 2.24, "S": -1.29}, "charges_of_unlike_sites_e": {"S1": -1.37, "S2": -1.25, "S3": -1.26}, "mean_basin_volumes_Å3": {"Cs": 37.5, "Na": 10.2, "Pa": 20.9, "S": 35.9}}, "ground_state": {"method": "r²SCAN+rVV10", "program": "our DFT code", "energy_above_hull_meV_per_atom": 70, "magnetic_order": "ferromagnetic", "kind_of_order_is_decided_in_this_method": false}, "notes_on_the_results": {"notes": ["The basins leave out 5% of the cell, where the density is under 0.001 electrons per bohr³.", "The remaining notes are on the crystal's structure and ground state.", "The ground state's moments on protactinium are the spins alone, without the orbital moments that spin–orbit coupling brings. The real moments on protactinium, and their order, may be quite different, or they may vanish.", "The magnetic order is undecided, since the lowest states are too close to rank with confidence."]}, "run_times": {"this_property": ["Our DFT code, r²SCAN+rVV10 single point with Bader charges (12 atoms, 192 k-points, spin-polarised): 93 s on 16 vCPUs (Intel Xeon)."]}}